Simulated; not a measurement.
{"material": "amorphous Al₆₇Si₁₇La₁₆ oxide", "family": "amorphous high-κ oxides", "design": {"base": "Al", "second": "Si", "second_percent": 17, "third": "La", "third_percent": 16, "fourth": null, "fourth_percent": 0, "nitrogen": 0}, "nominal_atomic_percent": {"Al": 25.92, "La": 6.19, "O": 61.32, "Si": 6.58}, "method": "One cell of this glass, which learned potentials quenched from the melt and DFT then relaxed. One cell's values scatter about the glass's. Springs kept the hot anions from pairing. So fast a quench leaves more disorder than a real glass has, and the composition may really crystallise or unmix. VASP then calculated the cells in r²SCAN+rVV10 at one k-point, without spin. A learned potential proposes how the ions follow a strain or a field, and directions in which it slides are pinned. That can leave one cell's modulus a fifth too high. The moduli are Voigt's averages, an upper bound. Neighbours are counted within 1.32 times the cation's usual distance to its three nearest anions, and their means are over the cations. The mean bond length averages each kind of bond's median. The formation energy is from the elements' crystals and molecules, with no correction. The electrons' responses are plain r²SCAN's. The spectrum is of independent electrons on a finer mesh, with the empty bands raised by HSE06's shift. Tauc's line is fitted where α is 30,000 to 200,000 per cm, and no gap is given where it ends well below the cells' lowest transitions. The index is at 633 nm, from ε∞ in a finite field, with that spectrum's dispersion.", "check_against_measurements": {"summary": "Against measurements on dense films and bulk glasses of oxides and oxynitrides, this method's mean error, and its root-mean-square error in a change, were: density 1% low and 5% (45 cases); Young's modulus 18% low and 21% (29 cases); index 1% high and 3% (34 cases); dielectric constant κ 3% low and 37% (76 cases); Tauc gap 13% low and 23% (31 cases, and 1 with no value). Over amorphous materials of all sorts, they were 1% high and 2% for 50 bond lengths, and 1% high and 13% for 53 coordination numbers. No formation energy or thermal conductivity was compared.", "properties": {"density": {"bar": "met", "least_change_taken_as_resolved": "12%"}, "Young's modulus": {"bar": "missed, with an error in a change of 21% (23% among films), against a bar of 11% and 64% for predicting no change", "least_change_taken_as_resolved": "26%"}, "refractive index": {"bar": "missed, with an error in a change of 4.1% among films, against a bar of 3.5% and 19% for predicting no change", "least_change_taken_as_resolved": "7%"}, "dielectric constant κ": {"bar": "missed, with an error in a change of 37% (45% among films), against a bar of 15% and 90% for predicting no change", "least_change_taken_as_resolved": "57%"}, "Tauc gap": {"bar": "missed, with an error in a change of 23%, against a bar of 9% and 39% for predicting no change", "least_change_taken_as_resolved": "26%"}, "mean bond length": {"bar": "missed, with an error in a change of 2.7% among films, against a bar of 2% and 22% for predicting no change", "least_change_taken_as_resolved": "4%"}, "mean coordination number": {"bar": "missed, with an error in a change of 13% (15% among films), against a bar of 10% and 69% for predicting no change", "least_change_taken_as_resolved": "17%"}}}, "atoms_in_the_cell": {"Al": 26, "La": 6, "O": 60, "Si": 6}, "density_g_per_cm3": 3.804, "youngs_modulus_gpa": 121.45, "mean_coordination": 4.921, "mean_bond_length_angstrom": 1.964, "formation_energy_ev_per_atom": -3.289, "static_dielectric_constant": 10.242, "refractive_index": 1.734, "tauc_gap_ev": 6.378, "bulk_modulus_gpa": 88.95, "shear_modulus_gpa": 47.723, "electronic_dielectric_constant": 2.961, "hse06_gap_between_levels_at_gamma_ev": 5.441, "failures": [], "structure_from_the_learned_potential": {"cubic_cell_side_angstrom": 10.521, "positions_angstrom": {"Al": [[7.568, 3.711, 8.982], [10.049, 1.049, 4.634], [7.832, 9.662, 4.19], [10.062, 2.191, 10.249], [10.051, 8.986, 9.633], [6.764, 8.468, 8.332], [5.448, 3.622, 6.874], [5.305, 3.627, 3.928], [5.248, 8.001, 5.57], [8.338, 2.798, 3.265], [3.052, 8.998, 6.918], [0.8, 9.281, 4.567], [7.936, 7.178, 5.926], [8.232, 3.97, 5.768], [6.234, 2.002, 0.491], [8.018, 0.369, 9.12], [3.425, 5.449, 6.07], [9.756, 2.334, 7.502], [7.41, 6.887, 10.351], [5.337, 5.841, 9.076], [8.249, 0.615, 1.649], [0.914, 4.697, 7.556], [9.748, 4.555, 1.008], [0.716, 0.329, 7.947], [4.012, 5.17, 1.57], [5.898, 0.37, 6.509]], "La": [[7.264, 6.052, 3.043], [2.622, 1.854, 5.559], [5.37, 9.13, 1.268], [0.329, 5.322, 4.232], [3.383, 3.042, 9.586], [2.15, 6.889, 10.242]], "O": [[4.225, 5.404, 10.369], [10.46, 8.318, 0.728], [1.782, 8.116, 3.703], [9.29, 0.691, 0.191], [6.728, 10.185, 7.979], [0.54, 5.802, 1.467], [9.268, 2.797, 4.922], [9.242, 7.907, 6.689], [8.303, 2.016, 8.438], [2.317, 1.482, 1.975], [9.821, 4.025, 7.147], [7.533, 9.76, 2.458], [10.511, 1.198, 6.441], [7.347, 2.227, 1.829], [0.348, 7.656, 8.693], [1.214, 8.669, 6.283], [1.247, 0.441, 4.361], [9.586, 9.738, 4.586], [0.396, 3.04, 1.047], [2.237, 4.09, 6.518], [9.546, 10.171, 8.382], [0.512, 2.031, 8.768], [4.184, 2.312, 3.708], [4.357, 10.412, 2.812], [7.147, 3.897, 7.151], [2.711, 5.81, 4.41], [4.545, 4.815, 7.848], [9.036, 4.318, 2.617], [4.648, 2.027, 1.145], [7.065, 5.446, 9.339], [9.013, 3.68, 10.156], [4.654, 9.591, 6.184], [6.046, 3.03, 9.627], [8.439, 5.645, 5.269], [4.596, 7.672, 3.933], [2.74, 3.969, 1.408], [7.046, 0.307, 5.218], [3.249, 6.69, 1.999], [6.456, 7.107, 1.292], [1.594, 4.827, 9.136], [5.311, 4.711, 2.582], [1.292, 3.313, 3.606], [1.152, 10.032, 9.538], [3.124, 8.651, 8.625], [8.156, 8.33, 9.534], [0.743, 6.172, 6.583], [3.76, 7.219, 6.412], [4.786, 4.418, 5.413], [7.021, 3.555, 4.312], [3.115, 9.021, 0.532], [9.547, 7.159, 3.115], [3.511, 0.758, 9.573], [7.089, 8.045, 4.625], [2.328, 0.182, 7.136], [8.812, 6.21, 0.756], [9.281, 1.287, 3.0], [5.019, 1.927, 6.741], [5.701, 7.573, 9.404], [6.491, 7.439, 6.902], [6.854, 0.393, 0.056]], "Si": [[1.666, 2.956, 2.098], [2.786, 9.864, 9.716], [0.225, 7.612, 7.088], [3.092, 7.167, 3.558], [3.896, 1.332, 2.403], [9.991, 7.069, 1.587]]}}, "structure_relaxed_by_dft": {"cubic_cell_side_angstrom": 10.515, "positions_angstrom": {"Al": [[7.568, 3.717, 8.979], [10.04, 1.051, 4.631], [7.825, 9.656, 4.188], [10.063, 2.191, 10.239], [10.042, 8.992, 9.634], [6.767, 8.469, 8.322], [5.44, 3.619, 6.869], [5.3, 3.611, 3.929], [5.239, 7.992, 5.571], [8.331, 2.791, 3.261], [3.052, 8.995, 6.91], [0.795, 9.277, 4.557], [7.925, 7.171, 5.922], [8.22, 3.965, 5.767], [6.234, 1.994, 0.484], [8.02, 0.37, 9.101], [3.42, 5.442, 6.07], [9.748, 2.337, 7.492], [7.408, 6.894, 10.345], [5.338, 5.847, 9.067], [8.258, 0.611, 1.642], [0.913, 4.695, 7.561], [9.744, 4.559, 1.003], [0.714, 0.325, 7.926], [4.022, 5.173, 1.567], [5.89, 0.375, 6.499]], "La": [[7.257, 6.047, 3.035], [2.612, 1.858, 5.544], [5.373, 9.138, 1.27], [0.311, 5.301, 4.237], [3.384, 3.059, 9.593], [2.14, 6.893, 10.253]], "O": [[4.233, 5.416, 10.365], [10.453, 8.322, 0.735], [1.792, 8.121, 3.702], [9.299, 0.686, 0.185], [6.728, 10.184, 7.964], [0.539, 5.8, 1.48], [9.27, 2.804, 4.916], [9.232, 7.892, 6.688], [8.303, 2.023, 8.441], [2.313, 1.471, 1.972], [9.813, 4.032, 7.141], [7.535, 9.756, 2.454], [10.494, 1.196, 6.434], [7.349, 2.22, 1.82], [0.341, 7.653, 8.696], [1.206, 8.669, 6.28], [1.242, 0.447, 4.35], [9.576, 9.733, 4.584], [0.4, 3.045, 1.04], [2.24, 4.076, 6.534], [9.542, 10.167, 8.363], [0.518, 2.034, 8.754], [4.178, 2.3, 3.703], [4.34, 10.374, 2.84], [7.139, 3.891, 7.151], [2.697, 5.797, 4.414], [4.545, 4.818, 7.844], [9.027, 4.311, 2.611], [4.656, 1.963, 1.144], [7.068, 5.449, 9.336], [9.014, 3.684, 10.146], [4.655, 9.583, 6.185], [6.043, 3.039, 9.629], [8.417, 5.638, 5.265], [4.598, 7.642, 3.942], [2.762, 3.958, 1.404], [7.042, 0.313, 5.208], [3.247, 6.682, 1.999], [6.451, 7.113, 1.294], [1.593, 4.846, 9.142], [5.311, 4.695, 2.583], [1.29, 3.314, 3.597], [1.146, 10.029, 9.524], [3.116, 8.649, 8.619], [8.159, 8.335, 9.529], [0.752, 6.168, 6.583], [3.75, 7.209, 6.411], [4.78, 4.414, 5.408], [7.013, 3.531, 4.317], [3.119, 9.035, 0.532], [9.553, 7.163, 3.138], [3.491, 0.777, 9.551], [7.083, 8.042, 4.622], [2.326, 0.185, 7.117], [8.804, 6.217, 0.769], [9.277, 1.284, 2.999], [5.009, 1.928, 6.727], [5.712, 7.574, 9.4], [6.479, 7.43, 6.9], [6.863, 0.392, 0.043]], "Si": [[1.673, 2.952, 2.088], [2.781, 9.87, 9.705], [0.224, 7.609, 7.089], [3.088, 7.154, 3.561], [3.89, 1.303, 2.411], [9.988, 7.075, 1.602]]}}, "run_times": ["melt and quench on the learned potential PET-MAD-S 1.6 (with VASP's single points, to correct its pressure), 6 runs (98 to 101 atoms): 6,467 to 7,907 s each on 4 vCPUs (AMD EPYC).", "r²SCAN+rVV10 relaxation in VASP, 6 runs (98 to 101 atoms): 282 to 1,354 s each on 16 vCPUs (AMD EPYC).", "r²SCAN response to a field in VASP, 4 runs (98 to 101 atoms): 1,109 to 1,974 s each on 16 vCPUs (AMD EPYC, Intel Xeon).", "r²SCAN+rVV10 force constants in VASP, 4 runs (98 to 101 atoms): 441 to 805 s each on 16 vCPUs (AMD EPYC, Intel Xeon).", "r²SCAN+rVV10 elastic constants in VASP, 6 runs (98 to 101 atoms): 806 to 1,351 s each on 16 vCPUs (AMD EPYC).", "HSE06 levels in VASP, 4 runs (98 to 101 atoms): 131 to 238 s each on 16 vCPUs (AMD EPYC, Intel Xeon).", "r²SCAN optical spectrum in VASP, 4 runs (98 to 101 atoms): 476 to 1,157 s each on 16 vCPUs (AMD EPYC, Intel Xeon)."]}